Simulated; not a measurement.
{"material": "amorphous SiO₂/largely crystalline HfO₂ with an oxide layer of 50% Lu and 50% Nb, at 3.6×10¹⁴ cations/cm²", "family": "thinner and thicker dipole layers between amorphous silica and largely crystalline hafnia", "design": {"dopant": "Lu", "codopant": "Nb", "share": 50, "cations": 4}, "added_cations_1e14_per_cm2": {"Lu": 1.81, "Nb": 1.81}, "method": "Learned potentials made this structure. NEP89 quenched the two films, and PET-MAD relaxed them, and then, with every mass set to 25 u, melted the middle of the stack at 5000 K, held it at 3200 K for 4.5 ps, cooled it to 1400 K in 9 ps and then to 100 K, and relaxed it. r²SCAN at 500 eV (PAW, Γ point, dipole correction) then relaxed it for up to 12 steps, towards 0.12 eV/Å. Atoms tagged 0 stayed where the potentials put them, and those tagged 2 moved as one body. The undoped stacks' and crystalline oxides' values were calculated beforehand in the DFT code, with the same PAW files. A threshold shift is the vacuum step of a blank, which is the same stack with a layer of HfO₂, less this stack's. The blank's layer has as many cations as this one. What HSE06 adds to the blank is taken from a blank with eight. No cell was tested for whether bonds still join the silica to the hafnia.", "check_against_measurements": "At this dose the method failed its check. With La, Al and Y, mean shifts from the blank were 0.165 V off, where predicting no shift gives 0.166, though the three came out in the measured order. From the stack with no layer, which wasn't the check's zero, they were 0.05 V off. The measured values were interpolated or scaled from other doses, and the other elements and quantities are unchecked at this one. No measured shift was compared for Lu. No measured shift was compared for Nb.", "limits": "There is no silicon channel, gate metal or fixed charge, and the layer was put at the interface by hand. The potentials have no explicit long-range electrostatics. PET-MAD's energies favour large dipoles more than r²SCAN's do, so it probably exaggerates differences between layers. The slab's free faces can set its gap. The melt's height is fixed by an assumed volume for each oxide, which the added thickness mostly repeats.", "note": "This is one small glass. Its step scatters from glass to glass by 0.6 to 1.2 V, depending on the layer, so only the mean of many is a prediction. A state's shares are as the DFT code divides it among the atoms, and another division would give other shares.", "zero_of_the_shifts": "The blank only adds HfO₂ to HfO₂, which should shift nothing, yet its vacuum step lies 0.21 ± 0.05 V from that of the stack with no layer, for an unknown cause. So the zero of these shifts is unsure by about that much, and those from the blank were mostly more negative than the measured ones. This layer's mean shift is negative from the blank and positive from the stack with no layer, so the calculation doesn't show which way it moves a threshold.", "threshold_shift_of_all_cells_V": {"mean": -0.045, "standard_error": 0.076, "cells": 127, "mean_from_the_stack_with_no_layer": 0.175}, "r2SCAN": {"vacuum_step_hafnia_less_silica_eV": -0.484, "slab_gap_eV": 3.876, "highest_filled_state_shares": {"Si": 0.0, "O": 0.95, "Hf": 0.04, "Lu": 0.0, "Nb": 0.0}, "lowest_empty_state_shares": {"Si": 0.02, "O": 0.33, "Hf": 0.03, "Lu": 0.0, "Nb": 0.61}, "threshold_shift_V": -0.698, "largest_force_left_eV_per_angstrom": 0.11, "dopants": {"Lu": {"effective_coordination_number": 4.42, "oxygen_bond_angstrom": 2.144, "share_of_its_oxygens_on_Si": 0.62, "share_of_its_oxygens_on_Hf": 0.38}, "Nb": {"effective_coordination_number": 4.99, "oxygen_bond_angstrom": 1.94, "share_of_its_oxygens_on_Si": 0.64, "share_of_its_oxygens_on_Hf": 0.27}}, "Si_O_Si_bridges": 41, "oxygens_on_one_Si": 13, "O_O_bonds": 0}, "structure_from_the_learned_potentials": {"cell_angstrom": [10.5, 10.5, 28.0], "elements": "Si Si O O O Si O Si Si O O Si O O Si O O O O O O Si O O Si Si Si Si O O O Si O O O O Si O Si O O O O O Si O O O Si O O Si O Si O O Si O O O Si O Si O O O O O Si O Si O O O O Hf O Hf O Hf O O Hf O Hf Hf O O Hf O O O Hf O Hf O Hf O O O Hf O Hf O Hf Hf O Hf O O O O O O O O O O O O Hf O O O O Hf Hf O O Hf O O O Hf Hf Hf O Hf O O Hf O O O O Lu Lu O Nb O O O O O O Nb", "tags": "011011000100011110110110101111011001110111111100100100111010000011000100212111112222122221121212211111221112212111212121221212121222212221112211111111111111", "positions_angstrom": [[5.265, 9.789, 6.234], [7.562, 5.783, 9.343], [3.021, 3.762, 12.63], [4.364, 3.748, 6.639], [8.635, 5.18, 10.392], [2.509, 4.301, 14.082], [2.082, 4.79, 7.29], [4.171, 7.804, 8.248], [0.012, 1.104, 6.961], [3.246, 9.459, 11.983], [4.382, 6.175, 7.967], [0.307, 8.926, 5.97], [2.952, 1.602, 7.444], [8.454, 9.445, 14.563], [10.295, 8.478, 11.057], [7.94, 4.233, 12.947], [6.446, 4.931, 15.037], [5.263, 8.869, 7.612], [9.769, 2.764, 10.883], [5.657, 8.66, 12.054], [6.665, 4.502, 8.76], [2.741, 8.159, 10.938], [1.808, 2.925, 9.184], [0.81, 10.486, 6.073], [4.545, 9.077, 13.166], [8.231, 9.89, 6.207], [1.166, 6.024, 12.216], [6.57, 7.285, 11.87], [1.272, 5.293, 13.654], [1.461, 1.04, 12.285], [0.596, 0.721, 8.459], [7.996, 4.788, 14.496], [7.849, 1.599, 13.123], [3.448, 6.298, 5.598], [4.139, 8.991, 5.308], [8.694, 6.264, 14.614], [2.752, 0.583, 11.535], [6.97, 2.756, 10.808], [2.056, 1.378, 8.777], [1.303, 8.665, 10.434], [9.347, 8.178, 9.8], [9.802, 9.676, 11.972], [6.621, 6.763, 10.292], [5.6, 3.089, 12.984], [9.968, 4.251, 10.332], [4.024, 1.494, 11.906], [1.498, 8.148, 5.179], [10.365, 4.466, 8.766], [7.137, 2.91, 12.45], [6.758, 9.815, 5.548], [2.825, 8.132, 7.389], [5.946, 3.372, 9.683], [8.307, 6.558, 8.059], [2.994, 7.885, 5.782], [3.869, 8.052, 9.813], [2.748, 0.488, 9.919], [4.323, 3.105, 11.995], [8.932, 0.849, 6.598], [0.04, 7.245, 12.186], [9.318, 9.075, 5.281], [3.603, 5.219, 6.859], [0.397, 2.699, 6.851], [4.455, 2.186, 7.246], [5.073, 0.924, 6.409], [4.671, 3.841, 10.598], [0.69, 4.976, 11.127], [5.297, 2.321, 8.645], [10.45, 8.149, 7.388], [1.056, 3.74, 7.96], [8.044, 7.633, 12.382], [9.045, 8.014, 8.218], [8.076, 9.159, 7.64], [2.122, 5.686, 22.761], [2.104, 9.785, 19.241], [9.118, 5.686, 22.758], [0.462, 0.425, 18.673], [4.361, 6.653, 16.733], [4.053, 5.658, 18.51], [0.462, 4.604, 17.162], [7.204, 0.432, 18.624], [9.111, 2.876, 22.817], [2.117, 0.435, 22.767], [0.369, 1.727, 22.395], [0.373, 0.474, 20.812], [9.184, 3.494, 17.256], [9.124, 9.565, 21.298], [9.123, 0.437, 22.769], [0.368, 3.2, 21.009], [3.87, 6.976, 22.394], [3.12, 1.449, 16.949], [5.815, 6.271, 12.89], [5.619, 8.126, 22.821], [7.519, 5.893, 18.779], [5.615, 0.435, 22.754], [1.819, 8.704, 16.201], [7.378, 0.468, 20.811], [2.121, 4.313, 21.29], [7.353, 4.572, 17.31], [2.191, 4.711, 19.09], [2.446, 10.197, 14.907], [5.825, 3.14, 17.309], [5.546, 9.705, 19.138], [9.115, 4.311, 21.292], [7.356, 5.722, 20.812], [0.419, 6.037, 18.592], [3.714, 0.425, 18.67], [0.43, 8.038, 14.796], [5.613, 4.315, 21.294], [2.122, 2.878, 22.818], [9.137, 6.943, 18.401], [2.12, 8.128, 22.82], [2.134, 1.862, 19.095], [1.722, 7.185, 17.703], [3.926, 4.012, 17.299], [7.374, 8.446, 21.009], [7.745, 2.012, 17.48], [5.615, 5.684, 22.772], [9.074, 10.224, 19.113], [3.858, 0.466, 20.806], [9.145, 4.429, 19.169], [5.621, 9.557, 21.291], [5.612, 2.876, 22.818], [0.57, 9.815, 17.061], [3.871, 8.442, 21.001], [6.797, 9.979, 16.89], [3.865, 1.726, 22.388], [3.518, 1.268, 15.06], [3.867, 3.19, 20.993], [5.61, 4.505, 19.143], [7.369, 6.975, 22.396], [0.373, 8.446, 20.999], [0.374, 5.723, 20.807], [7.362, 3.196, 20.999], [2.006, 3.159, 17.583], [0.373, 6.979, 22.39], [2.122, 9.564, 21.292], [3.874, 5.719, 20.81], [5.461, 8.416, 17.273], [5.841, 7.042, 18.704], [6.216, 7.784, 15.472], [7.365, 1.729, 22.39], [9.125, 8.126, 22.821], [3.654, 5.197, 14.718], [3.959, 7.884, 14.036], [8.858, 3.686, 15.297], [9.88, 1.244, 12.249], [6.894, 0.426, 14.929], [3.734, 9.379, 17.165], [9.263, 7.962, 13.941], [5.0, 10.399, 13.988], [0.125, 2.079, 17.518], [5.462, 1.935, 15.679], [2.258, 2.993, 15.024], [2.551, 6.787, 11.758], [5.441, 1.704, 18.625], [5.171, 6.371, 14.765]]}, "structure_after_r2SCAN": {"cell_angstrom": [10.5, 10.5, 28.0], "elements": "Si Si O O O Si O Si Si O O Si O O Si O O O O O O Si O O Si Si Si Si O O O Si O O O O Si O Si O O O O O Si O O O Si O O Si O Si O O Si O O O Si O Si O O O O O Si O Si O O O O Hf O Hf O Hf O O Hf O Hf Hf O O Hf O O O Hf O Hf O Hf O O O Hf O Hf O Hf Hf O Hf O O O O O O O O O O O O Hf O O O O Hf Hf O O Hf O O O Hf Hf Hf O Hf O O Hf O O O O Lu Lu O Nb O O O O O O Nb", "tags": "011011000100011110110110101111011001110111111100100100111010000011000100212111112222122221121212211111221112212111212121221212121222212221112211111111111111", "positions_angstrom": [[5.265, 9.789, 6.234], [7.554, 5.797, 9.332], [3.01, 4.02, 12.555], [4.364, 3.748, 6.639], [8.644, 5.237, 10.377], [2.541, 4.527, 14.037], [2.082, 4.79, 7.29], [4.171, 7.804, 8.248], [0.012, 1.104, 6.961], [3.283, 9.593, 11.955], [4.382, 6.175, 7.967], [0.307, 8.926, 5.97], [2.952, 1.602, 7.444], [8.694, 9.775, 14.388], [10.345, 8.563, 10.983], [7.938, 4.443, 12.846], [6.553, 5.12, 14.951], [5.263, 8.869, 7.612], [9.772, 2.849, 10.926], [5.664, 8.785, 11.923], [6.665, 4.502, 8.76], [2.776, 8.277, 10.936], [1.805, 2.926, 9.175], [0.81, 10.486, 6.073], [4.634, 9.244, 13.094], [8.231, 9.89, 6.207], [1.176, 6.132, 12.175], [6.596, 7.42, 11.791], [1.25, 5.454, 13.638], [1.394, 1.122, 12.212], [0.596, 0.721, 8.459], [8.104, 5.017, 14.386], [7.826, 1.817, 13.111], [3.448, 6.298, 5.598], [4.139, 8.991, 5.308], [8.798, 6.492, 14.503], [2.738, 0.694, 11.558], [6.941, 2.83, 10.806], [2.056, 1.378, 8.777], [1.352, 8.786, 10.388], [9.371, 8.224, 9.773], [9.832, 9.735, 11.92], [6.638, 6.837, 10.23], [5.573, 3.313, 12.931], [9.98, 4.318, 10.342], [3.93, 1.671, 12.046], [1.498, 8.148, 5.179], [10.365, 4.466, 8.766], [7.119, 3.111, 12.423], [6.758, 9.815, 5.548], [2.825, 8.132, 7.389], [5.923, 3.394, 9.666], [8.307, 6.558, 8.059], [2.994, 7.885, 5.782], [3.884, 8.107, 9.8], [2.819, 0.587, 9.942], [4.285, 3.284, 11.964], [8.932, 0.849, 6.598], [0.041, 7.332, 12.094], [9.318, 9.075, 5.281], [3.603, 5.219, 6.859], [0.397, 2.699, 6.851], [4.455, 2.186, 7.246], [5.073, 0.924, 6.409], [4.616, 3.894, 10.512], [0.712, 5.072, 11.09], [5.297, 2.321, 8.645], [10.45, 8.149, 7.388], [1.056, 3.74, 7.96], [8.044, 7.814, 12.321], [9.045, 8.014, 8.218], [8.076, 9.159, 7.64], [2.343, 5.876, 22.555], [2.327, 9.964, 19.03], [9.339, 5.876, 22.552], [0.685, 0.596, 18.456], [4.533, 6.847, 16.612], [4.276, 5.807, 18.351], [0.669, 4.789, 16.946], [7.43, 0.615, 18.435], [9.332, 3.066, 22.611], [2.338, 0.625, 22.561], [0.59, 1.917, 22.189], [0.594, 0.664, 20.606], [9.407, 3.674, 17.055], [9.345, 9.755, 21.092], [9.344, 0.627, 22.563], [0.589, 3.39, 20.803], [4.091, 7.165, 22.187], [3.318, 1.62, 16.752], [5.816, 6.406, 12.782], [5.84, 8.315, 22.614], [7.756, 6.081, 18.583], [5.836, 0.625, 22.548], [2.038, 8.907, 15.938], [7.599, 0.658, 20.605], [2.342, 4.503, 21.084], [7.587, 4.745, 17.132], [2.4, 4.918, 18.879], [2.644, 10.43, 14.649], [6.05, 3.33, 17.14], [5.75, 9.886, 18.938], [9.336, 4.501, 21.086], [7.577, 5.912, 20.605], [0.633, 6.228, 18.37], [3.924, 0.613, 18.465], [0.571, 8.267, 14.572], [5.834, 4.505, 21.088], [2.343, 3.068, 22.612], [9.355, 7.133, 18.195], [2.341, 8.318, 22.613], [2.355, 2.051, 18.897], [1.865, 7.399, 17.427], [4.15, 4.186, 17.124], [7.595, 8.636, 20.802], [7.959, 2.164, 17.235], [5.836, 5.873, 22.566], [9.302, 10.41, 18.906], [4.079, 0.656, 20.6], [9.37, 4.61, 18.959], [5.842, 9.747, 21.084], [5.833, 3.066, 22.612], [0.829, 10.051, 16.802], [4.092, 8.632, 20.794], [7.041, 10.1, 16.749], [4.086, 1.916, 22.181], [3.715, 1.491, 14.866], [4.088, 3.38, 20.787], [5.843, 4.668, 18.949], [7.59, 7.165, 22.189], [0.594, 8.636, 20.792], [0.595, 5.913, 20.6], [7.583, 3.386, 20.793], [2.212, 3.337, 17.382], [0.594, 7.169, 22.183], [2.342, 9.754, 21.086], [4.095, 5.909, 20.603], [5.657, 8.602, 17.122], [6.073, 7.21, 18.528], [6.349, 7.985, 15.272], [7.586, 1.919, 22.183], [9.346, 8.315, 22.615], [3.68, 5.448, 14.632], [4.025, 8.083, 13.995], [9.034, 3.907, 15.103], [9.827, 1.306, 12.29], [7.043, 0.605, 14.852], [3.948, 9.579, 16.939], [9.367, 8.197, 13.803], [5.183, 10.556, 13.86], [0.332, 2.261, 17.332], [5.635, 2.127, 15.525], [2.374, 3.194, 14.953], [2.561, 6.908, 11.749], [5.673, 1.877, 18.433], [5.261, 6.551, 14.671]]}, "run_times": ["melt and quench of 2 cells with the learned potential PET-MAD, 64 runs (156 atoms): 2,317 to 8,830 s each on 4 vCPUs (AMD EPYC, Intel Xeon).", "r²SCAN relaxation, 128 runs (156 atoms): 82 to 700 s each on 16 vCPUs (AMD EPYC, Intel Xeon).", "HSE06 single point, 4 runs (156 atoms): 394 to 645 s each on 16 vCPUs (AMD EPYC, Intel Xeon)."]}